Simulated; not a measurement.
{"step": "H2* → 2 H*", "covered_by": "hfac*, 3 in the cell, or 1.9 a nm²", "abbreviations": {"hfac": "hexafluoroacetylacetonate, C5HO2F6"}, "face": "Ru(0001)", "about": "Part of a network of reactions for the thermal atomic layer deposition of Ru on itself. The slab was cut from the crystal at rev-vdW-DF2's lattice (a = 2.711, c = 4.276 Å), and is 6.4 Å thick, with its lowest 50% of atoms held. In rev-vdW-DF2's tests of this slab with Cl, CO and an adatom, a finer k-mesh than the energies' moved an energy of adsorption by up to 0.01 eV (0.5%), a wider cell (where the site was the same) by 0.01 eV (0.6%), and more held layers by 0.07 eV (3.3%), where the percentages are of those energies' mean size.", "method": "Plane-wave PAW DFT in our DFT code. rev-vdW-DF2 made the structures and vibrations, from starts that learned potentials proposed, and r²SCAN+rVV10, optB88-vdW and RPBE are single points on those structures. optB88-vdW is close kin to rev-vdW-DF2, so their agreement shows little. RPBE has no dispersion, so it binds large fragments too weakly, to the slab and to each other. A star marks what is adsorbed. Energies are electronic, with no zero-point energy unless they say so. PET-MAD ran with D3 dispersion. The slab is Ru100, with its lowest 50 atoms held, in a cell of 1.59 nm² by 25 Å, with a dipole correction. Its k-mesh is 2×2 shifted for structures and 3×3 shifted for energies, which are extrapolated from a Gaussian smearing of 0.2 eV. Each energy had a search for lower electronic states. rev-vdW-DF2's also tested for a magnet, and the other methods have spin only where it found one. In a bond or a structure the slab's atoms are marked (s) and the layer's (l), and z is from the slab's highest atom under the layer alone. Atoms count as bonded within 1.22 times the sum of their covalent radii plus 0.1 Å, and hollows of different stacking aren't told apart. Wavenumbers are with the slab held still, so by the reduced mass the stretch of a bond to one of its atoms is too low, by up to about half where that atom is much the lighter. The layer is held still too, so the stretch of a heavy atom's bond to one of its light atoms can be several times too low. The layer's copies are spectators, and whatever the equation names is added to them. Every structure has that same count, which stay whole on the slab but are arranged anew, and its energy is taken against the layer alone, as its own search arranged it, which needn't be the lowest way. What is added can squeeze the spectators into the rest of a small cell, which can cost more than on a wide face at this coverage. Only a metal atom that is added, bare or in a complex, may bond to spectators, and not if one of its ligands is their like. Any other bond to one counts as another species, and so as another step. Whether such a layer would form, or last at a process's temperature, isn't tested here. Each reactant and product is at its lowest found, in a cell of its own with the whole layer. But H2* was sought by landing the free molecule, so a lower form may lie behind a barrier. A path may pass through such a form, and the values still count from the given one.", "the_layer_alone_in_rev-vdW-DF2": {"copies_by_their_bonds": {"C to 1 Ru (×3); O to 2 Ru (×2)": 1, "C to 1 Ru (×2); C to 2 Ru; O to 2 Ru (×2)": 1, "C to 1 Ru (×3); O to 1 Ru; O to 2 Ru": 1}}, "search": "The learned potential PET-MAD began 18 scans and 40 guesses with the bonds half made, tried tops in 64 further arrangements of the spectators, and refined the lowest. DFT tried 3 of its lowest paths, and a lower one may exist. Moves between sites, of the spectators too, are taken to be faster than the step.", "known_errors": ["Against 15 barriers of small molecules on Ru, Rh, Ir and NiAl, derived from measurements (three are those of functionals that match molecular beams, one of them RPBE), the mean absolute error was 0.41 eV (46% of the mean size) in rev-vdW-DF2, 0.50 (55%) in r²SCAN+rVV10, 0.35 (39%) in optB88-vdW and 0.16 (18%) in RPBE. On average rev-vdW-DF2 put the 7 from the gas 0.56 eV (77%) too low, the 5 splittings on the surface 0.29 eV (31%) too low and the 3 recombinations 0.28 eV (22%) too high. In rev-vdW-DF2, 29 differences between them of over 0.2 eV (0.87 on average) were 58% off, and 86% had the right sign. So rev-vdW-DF2 missed our pass mark (0.2 eV and 25%, with differences under 50% off and 85% right in sign). RPBE met it. Trends between faces are barely tested. No measured case had a halogen, a precursor or a large ligand, or was on Mo or a silicide.", "That check is of clean faces. Among spectators only two values were checked, water's binding among O on Ru and CO's barrier to burning among O on Rh (with 0.44 of a layer, against the measured 0.5), and the mean absolute error was 0.18 eV (20% of the mean size) in rev-vdW-DF2, 0.33 (37%) in r²SCAN+rVV10, 0.18 (21%) in optB88-vdW and 0.27 (30%) in RPBE. These are too few for a pass.", "A lower arrangement may exist. A fragment that is no step's reactant has seldom had such a start.", "Of 161 random states and tops on covered faces, a search twice as long from another seed found one lower by over 0.1 eV for 29 (18%), by 1.12 eV at most, and only a higher one for 25. It found one for 1 of the 2 that had none.", "In 14 random cases with no spin in the narrower cells, VASP's r²SCAN+rVV10 gave the saddles' heights over their two ends within 0.008 eV of this program's on average (1.0% of their mean size), and 0.04 eV at worst."], "outcome": "The top is a saddle that was converged on DFT's forces, with a negative curvature along its mode. DFT relaxations from its two sides gave the structures before and after it. Those could stop at 0.05 eV/Å, so either may be a shelf and no true minimum.", "top_above_the_reactants_eV": {"covered": {"rev-vdW-DF2": 0.09, "r²SCAN+rVV10": 0.08, "optB88-vdW": 0.12, "RPBE": 0.09, "range": "0.04 eV, of values near zero (0.04 eV without RPBE)"}}, "top_above_the_free_molecule_eV": {"covered": {"rev-vdW-DF2": -0.49, "r²SCAN+rVV10": -0.66, "optB88-vdW": -0.39, "RPBE": -0.15, "range": "0.51 eV, 121% of their mean size (0.27 eV without RPBE)", "signs": "agree"}, "clean": {"rev-vdW-DF2": -0.49, "r²SCAN+rVV10": -0.67, "optB88-vdW": -0.39, "RPBE": -0.25}}, "top_above_the_products_eV": {"covered": {"rev-vdW-DF2": 0.91, "r²SCAN+rVV10": 0.92, "optB88-vdW": 0.81, "RPBE": 1.01, "range": "0.20 eV, 22% of their mean size (0.11 eV without RPBE)"}, "clean": {"rev-vdW-DF2": 0.75, "r²SCAN+rVV10": 0.79, "optB88-vdW": 0.72, "RPBE": 0.7}}, "reaction_energy_eV": {"covered": {"rev-vdW-DF2": -0.82, "r²SCAN+rVV10": -0.84, "optB88-vdW": -0.69, "RPBE": -0.92, "range": "0.23 eV, 28% of their mean size (0.15 eV without RPBE)", "signs": "agree"}}, "rise_of_the_top_from_the_clean_face_eV": {"rev-vdW-DF2": 0.0, "r²SCAN+rVV10": 0.01, "optB88-vdW": 0.0, "RPBE": 0.1, "range": "0.10 eV, of values near zero (0.01 eV without RPBE)", "signs": "too near zero to tell"}, "entrance": "PET-MAD pressed the molecule through the layer onto the slab and lifted it off in several ways, and DFT relaxed only the highest point of the lowest one or two, with the height of its centre held and springs that keep its bonds from stretching far, which can raise it. A point whose layer then moved by over 0.8 Å is passed over, so the easiest way in may be lower. It lay 5.9 Å from the slab, and at -0.01 eV against the free molecule in rev-vdW-DF2. So no clear barrier over the gas was seen, but the potential may hide one further in.", "rates": {"about": "By transition-state theory, at kT/h over the highest in free energy of the top and the two sides, with no tunnelling, diffusion or count of equivalent paths. Where two fragments meet, a constant is per site, and is to be multiplied by both coverages. The adsorbate's atoms vibrate harmonically on a rigid slab, with imaginary modes and those under 50 cm⁻¹ raised to that, which understates the entropy of what is loosely bound. They leave out the layer's own vibrations and the entropy of its arrangements.", "°C": [200, 300, 400], "forward": {"rev-vdW-DF2_zero_point_change_to_the_top_eV": -0.09, "rev-vdW-DF2_prefactor_over_the_top_at_300_°C_per_s": "1.4e+13", "log10_rate_constant_per_s": {"rev-vdW-DF2": [13.0, 13.1, 13.1], "r²SCAN+rVV10": [13.0, 13.1, 13.1], "optB88-vdW": [12.8, 12.9, 13.0], "RPBE": [13.0, 13.1, 13.1], "range": [0.2, 0.2, 0.1], "range_without_RPBE": [0.2, 0.2, 0.1]}}, "backward": {"rev-vdW-DF2_zero_point_change_to_the_top_eV": -0.02, "rev-vdW-DF2_prefactor_over_the_top_at_300_°C_per_s": "3.5e+13", "log10_rate_constant_per_s": {"rev-vdW-DF2": [3.9, 5.7, 6.9], "r²SCAN+rVV10": [3.7, 5.5, 6.8], "optB88-vdW": [5.1, 6.7, 7.8], "RPBE": [2.8, 4.8, 6.2], "range": [2.3, 1.9, 1.6], "range_without_RPBE": [1.4, 1.2, 1.0]}}, "from_the_gas": {"about": "Of an ideal gas that is trapped at every collision, and then either leaves or takes this step, on 15 sites a nm². It assumes a free way to where the path begins, which may be a ready hole in the layer, so the real chance may be orders of magnitude lower.", "collisions_per_site_and_s_at_10_Pa": [57000.0, 52000.0, 48000.0], "log10_chance_per_collision_if_the_way_in_is_free": {"rev-vdW-DF2": [0.0, 0.0, 0.0], "r²SCAN+rVV10": [0.0, 0.0, 0.0], "optB88-vdW": [0.0, 0.0, 0.0], "RPBE": [-0.2, -0.3, -0.4], "range": [0.2, 0.3, 0.4], "range_without_RPBE": [0.0, 0.0, 0.0]}}}, "in_rev-vdW-DF2": {"apart": {"H2*": "H to 1 Ru (×2)", "H*": "H to 3 Ru"}, "along_the_path": {"before": {"eV_against_the_top_on_the_structures_mesh": -0.09, "parting_H1–H2_Å": 0.89, "bonded": "H to 1 Ru (×2)"}, "top": {"eV_against_the_top_on_the_structures_mesh": 0.0, "parting_H1–H2_Å": 1.25, "bonded": "H to 1 Ru (×2)"}, "after": {"eV_against_the_top_on_the_structures_mesh": -0.56, "parting_H1–H2_Å": 2.7, "bonded": "H to 3 Ru (×2)"}}, "at_the_top": {"bonds_to_the_slab_Å": {"H1–Ru(s)": [1.65], "H2–Ru(s)": [1.65]}, "bader_charge_e": -0.08, "bader_charges_e": {"H1": -0.04, "H2": -0.04}, "work_function_eV": {"the_layer_alone": 5.71, "with_it": 5.71}, "wavenumbers_cm-1": "807i 200 371 399 1861 1938", "to_the_nearest_spectators_Å": ["H1–F(l) 2.61", "H1–F(l) 2.64", "H2–F(l) 2.80"], "structure_Å": "H1 0.00 0.00 1.41; H2 1.23 -0.22 1.38; Ru(s) 0.58 -0.13 -0.13; F(l) -0.12 -2.41 2.40; F(l) -0.87 2.27 2.44; F(l) 3.75 -0.71 2.52"}}, "notes": ["Some of the clean face's values are from a cell of another width."], "run_times": ["a search for a fragment's layers with the learned potential PET-MAD (212 atoms): 6,185 s on 16 vCPUs (AMD EPYC).", "anneals by molecular dynamics, and relaxations with a learned potential, and not DFT (142 atoms): 141 s on one shared H100.", "relaxations with a learned potential, and not DFT (142 atoms): 2 s on one shared H100.", "rev-vdW-DF2 relaxation of a slab in our DFT code, 4 runs (142 atoms): 276 to 549 s each on 16 vCPUs (AMD EPYC, Intel Xeon).", "a run of our DFT code that needed more memory, 3 runs (142 to 144 atoms): 402 to 1,052 s each on 16 vCPUs (AMD EPYC).", "rev-vdW-DF2 single point on a slab in our DFT code, with a search for lower electronic states, 3 runs (142 to 144 atoms): 433 to 527 s each on 32 vCPUs (AMD EPYC).", "a search for a fragment's poses with the learned potential PET-MAD (102 atoms): 235 s on 16 vCPUs (AMD EPYC).", "a search for a step's saddles with the learned potential PET-MAD, 2 runs (102 to 144 atoms): 951 to 1,189 s each on 16 vCPUs (AMD EPYC, Intel Xeon).", "a search for a fragment's poses among spectators with the learned potential PET-MAD (144 atoms): 1,990 s on 16 vCPUs (Intel Xeon).", "rev-vdW-DF2 search for a saddle and its ends in our DFT code, with the learned potential PET-MAD choosing the steps (144 atoms): 5,105 s on 16 vCPUs (Intel Xeon).", "r²SCAN+rVV10 single point on a slab in our DFT code, with a search for lower electronic states, 2 runs (142 to 144 atoms): 479 to 730 s each on 16 vCPUs (AMD EPYC, Intel Xeon).", "optB88-vdW single point on a slab in our DFT code, with a search for lower electronic states, 2 runs (142 to 144 atoms): 213 to 246 s each on 16 vCPUs (Intel Xeon).", "RPBE single point on a slab in our DFT code, with a search for lower electronic states, 2 runs (142 to 144 atoms): 230 to 310 s each on 16 vCPUs (Intel Xeon).", "rev-vdW-DF2 single point on a slab in our DFT code, with a search for lower electronic states (142 atoms): 82 s on 16 vCPUs (AMD EPYC).", "rev-vdW-DF2 force constants of an adsorbate by finite differences in our DFT code (144 atoms): 744 s on 16 vCPUs (Intel Xeon)."]}